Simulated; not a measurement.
{"formula": "ZrNbNi6", "space_group": "P-6m2", "property": "orbital make-up of the electronic states", "method": {"name": "r²SCAN, with Löwdin's projections of the states", "program": "our DFT code", "known_error": "In our tests on 61 crystals, our DFT code and VASP agreed within 0.05 eV on a centre and 1 point on a share nine times in ten, but another choice of orbitals often changes a share by 10 to 60% of itself, and typically moves a centre by 0.1 eV, or by 0.3 for an early metal's d and 0.7 for a metal's p."}, "notes": ["Our DFT code projects the states on free atoms' orbitals, made orthogonal by Löwdin's method, and our own script averages over energy, so counts and shares are approximate.", "A shell's centre is the mean energy of the middle 80% of its filled states, over all its element's atoms, and its marks are the means around their 10% and 90% points. Its count includes its share of the bonds, so a formally empty shell has one too.", "Energies are from the Fermi level, and states are counted down to −12 eV, or −17 for Zr 4d and Nb 4d. A shell may have gaps between its marks, so its centre is a mean and needn't be a level. Weight in a distant band can pull a mark far out, and the centre too.", "Densities of states are of both spins, and are converged to about 5%, except beside narrow peaks and in dips. Those at the Fermi level are averaged over about 0.1 eV, so beside a steep edge they take in its tail.", "The rest of the states lies in shells that aren't named, such as most elements' outer s, or in no orbital, as between the atoms. Most metals' empty p shells aren't projected on, so their neighbours' counts and shares take in part of that weight."], "values": {"filled_shells": {"Zr 4d": {"electrons_per_atom": 3.3, "centre_eV": -3.3, "lower_mark_eV": -5.1, "upper_mark_eV": -1.2}, "Nb 4d": {"electrons_per_atom": 4.4, "centre_eV": -3.35, "lower_mark_eV": -5.1, "upper_mark_eV": -1.2}, "Ni 3d": {"electrons_per_atom": 8.8, "centre_eV": -2.32, "lower_mark_eV": -4.0, "upper_mark_eV": -1.0}}, "states_at_the_fermi_level_per_eV_per_atom": 0.54, "mean_states_per_eV_per_atom_in_ranges_from_the_fermi_level": {"−1.5 to 0 eV": 1.17, "−0.3 to 0 eV": 0.48, "0 to 0.3 eV": 0.51, "0 to 1.5 eV": 0.8}, "shares_at_the_fermi_level_percent": {"Ni 3d": 56, "Nb 4d": 22, "Zr 4d": 7, "the rest": 14}, "states_at_the_fermi_level_per_eV_per_atom_of_its_element": {"Zr 4d": 0.32, "Nb 4d": 0.96, "Ni 3d": 0.41}}, "structure": {"cell": {"a": 5.17, "c": 4.285}, "sites": [["Zr", "1a", 0, 0, 0], ["Nb", "1d", "1/3", "2/3", 0.5], ["Ni", "3j", 0.5048, 0.4952, 0], ["Ni", "3k", 0.8237, 0.1763, 0.5]], "relaxed_in": "r²SCAN", "starting_structure": "a calculated one from the Alexandria database"}, "ground_state": {"method": "r²SCAN", "program": "our DFT code", "energy_above_hull_meV_per_atom": 13, "magnetic_order": "none"}, "notes_on_the_results": {"notes": ["Within 1.5 eV of the Fermi level the density of states, per eV and atom and averaged over about 0.1 eV, is highest (2.78) at −1.40 eV. It stays above half of that from −2.73 to −1.12 eV, which reaches beyond those 1.5 eV. Within 1.5 eV of the Fermi level it is lowest (0.099) at −0.35 eV."]}, "run_times": {"this_property": ["Our DFT code, r²SCAN single point with density of states (8 atoms, 8×8×8 k-mesh, 15×15×15 k-mesh for the density of states): 80 s on 4 vCPUs (AMD EPYC)."]}}